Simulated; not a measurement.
{"formula": "NbO2", "space_group": "I4_1/a", "property": "doping limits", "method": {"name": "r²SCAN supercells of the charged native defects, at one k-point, corrected for their size, and set against HSE06's band edges", "program": "VASP 6.6.1, with our DFT code for the band edges and the permittivity, and pydefect 0.10.1 for the correction", "known_error": "Where two crystals' limits differed by 0.75 eV or more, the one with the lower value had reached the higher measured carrier density in 26 of 26 p-type pairs, mostly against three oxides, and 36 of 47 n-type ones, and in wide gaps the limits can be too hopeful by 0.7 eV or more."}, "notes": ["The limits are from vacancies of Nb and O; interstitial Nb and O; the antisites Nb on O and O on Nb. Net charges are in brackets, with any spin. The elements' usual charges are no guide here, so each is taken with its electrons paired at growing charges of both signs, up to one that is too great for it, and beyond 4 only as far as its ions' full charges lead. Unpaired electrons are tried where one of those states has a level for them. A listed state needn't be the defect's stable one anywhere in the gap, and at a high charge may include carriers that the host traps beside it. A defect that rebuilds its bonds in a way that wasn't calculated may cost less, which would make a limit too hopeful. The supercell has 72 atoms, and its images lie 9.7 Å apart. There, at one mean-value k-point, away from Γ, VASP relaxed 86 defect structures with PBEsol, and then, with r²SCAN, each defect's best at each charge that it held. A relaxation stops, often at its first step in the second functional, once it is predicted to gain under 4 meV more in the first or 8 meV in the second, and that gain is counted. One that runs out of steps may have up to 50 meV left. The size correction (after Kumagai and Oba) uses a static permittivity of 21 to 32 by axis.", "A limit is the Fermi level at which the first of these native defects costs nothing, and says nothing of whether a dopant dissolves or is shallow.", "The remaining notes are on the crystal's structure and ground state.", "A crystal with this formula and space group has been made, but this one began from another, predicted structure, and needn't have the same arrangement of atoms."], "caution": "Some of these results are doubtful; see the notes after them.", "values": {"host_band_gap_eV": 1.28, "p_type_limit_above_valence_band_eV": null, "n_type_limit_below_conduction_band_eV": -0.56, "growth_for_these_limits": "the best for each doping"}, "structure": {"origin_choice": 2, "cell": {"a": 9.688, "c": 5.991}, "sites": [["Nb", "16f", 0.0115, 0.0078, 0.2767], ["O", "16f", 0.1027, 0.4012, 0.0078], ["O", "16f", 0.1094, 0.3851, 0.4868]], "relaxed_in": "r²SCAN", "starting_structure": "a calculated one from the Open Quantum Materials Database"}, "ground_state": {"method": "r²SCAN", "program": "our DFT code", "energy_above_hull_meV_per_atom": 0, "magnetic_order": "none"}, "notes_on_the_results": {"notes": ["Aligned by the mean electrostatic potential, HSE06's valence-band top lies 0.45 eV below r²SCAN's, and its conduction-band bottom 0.33 eV above r²SCAN's, whose gap is 0.50 eV with the supercell's settings. The chemical potentials are bounded by the crystal's competing phases, calculated in our DFT code with r²SCAN at 0 K, and by O₂ at 1000 K and 1 bar, with free energies from CODATA and the NIST-JANAF tables. Any lower form of its own formula is ignored.", "p-type limit: not settled, since the atoms didn't settle around one form of interstitial O (2+), which might pin first. The structures that did settle put it at 0.24 eV or more, counted from the valence-band top into the gap. With the Fermi level at that value, the Nb vacancy (3+) and Nb on O (7+) cost nothing. This is with chemical potentials, counted from the elements at 0 K, of −0.89 eV for Nb and −3.74 eV for O.", "In that growth, with the Fermi level at the valence-band top, the formation energies, in the order in which the donors would pin it, are −0.71 eV for the Nb vacancy (3+), −1.66 eV for Nb on O (7+), −0.97 eV for interstitial Nb (5+), −0.89 eV for Nb on O (5+), −0.39 eV for the O vacancy (4+), −0.33 eV for Nb on O (4+, spin 1/2), −0.32 eV for interstitial O (4+), −0.03 eV for interstitial O (3+, spin 1/2), 0.04 eV for interstitial Nb (3+), 0.27 eV for Nb on O (3+), 0.72 eV for interstitial O (2+), 1.10 eV for the O vacancy (2+), 1.24 eV for Nb on O (2+, spin 1/2), 1.37 eV for the Nb vacancy (+), 1.75 eV for interstitial Nb (+), 2.00 eV for Nb on O (+) and 6.49 eV for O on Nb (+). Around the Nb vacancy (3+), its 6 nearest O (at first 1.92 to 2.18 Å away) move by up to 0.3 Å outwards and 0.1 Å inwards.", "n-type limit: −0.56 eV, counted from the conduction-band bottom into the gap, and so inside the band. Only with the Fermi level there would the Nb vacancy (3−) cost nothing. This is in the growth that favours n-type doping most, with chemical potentials, counted from the elements at 0 K, of −0.73 eV for Nb and −3.82 eV for O, in equilibrium with solid Nb₂O₃ (structure by analogy). The limit depends on how stable solid Nb₂O₃ really is, for which only a predicted structure was used.", "In that growth, with the Fermi level at the conduction-band bottom, the formation energies, in the order in which the acceptors would pin it, are 1.68 eV for the Nb vacancy (3−), 1.62 eV for interstitial O (2−), 4.21 eV for O on Nb (5−), 4.06 eV for O on Nb (3−), 1.99 eV for the Nb vacancy (−), 2.26 eV for Nb on O (−) and 7.17 eV for O on Nb (−). Where a defect costs more at a greater charge, by these energies it never takes that charge with the Fermi level in the gap. For a lower form of O on Nb (−) there is only a rough estimate from PBEsol, by which it would pin the Fermi level later. Around the Nb vacancy (3−), its 6 nearest O (at first 1.92 to 2.18 Å away) move by up to 0.4 Å outwards.", "The O vacancy (5+), interstitial Nb (6+), interstitial O (5+), O on Nb (3+), the Nb vacancy (5−), the Nb vacancy (4−), the O vacancy (2−), the O vacancy (−), interstitial Nb (−), interstitial O (4−), interstitial O (3−), Nb on O (3−), Nb on O (2−), O on Nb (7−) and O on Nb (6−) are left out, since each doesn't hold that charge here, and gives electrons to the conduction band or to distant atoms. Whether a defect holds a charge was tested only in PBEsol or r²SCAN, so a state that is left out might be held with the Fermi level between r²SCAN's band edge and HSE06's. The n-type limit lies beyond r²SCAN's own band edge, so such a state could pin the Fermi level sooner. A hole or an electron in a wide orbital that is made of a band's own states is taken to move with that band's edge from r²SCAN to HSE06. The formation energies above include that change, which is 0.65 eV for interstitial Nb (5+) and 0.65 eV for interstitial O (4+).", "The remaining notes are on the crystal's structure and ground state.", "At its size, the gap in r²SCAN is typically 20 to 40% too narrow, by our tests, and can be under half the real one."]}, "run_times": {"this_property": ["Our DFT code, r²SCAN single point (24 atoms, 32 k-points): 9 s on 4 vCPUs (AMD EPYC).", "Our DFT code, HSE06 single point with band energies (24 atoms, 81 k-points, bands at 2 k-points): 2.3 min on 16 vCPUs (AMD EPYC).", "Our DFT code, r²SCAN single point with band energies (24 atoms, 81 k-points, bands at 4 k-points): 13 s on 4 vCPUs (AMD EPYC).", "Our DFT code, r²SCAN DFPT Γ-point phonons, permittivity and Born charges with their ground state (24 atoms, 160 k-points, further k-points of its own for the field's response): 1.9 min on 16 vCPUs (AMD EPYC).", "pydefect, finite-size charge corrections, 111 runs: 2 to 3 s each on 4 vCPUs, summing to 4.2 min.", "Its runs, timed or not, include those on the perfect crystal, and any on an element, but not those behind its hull of competing phases."]}}